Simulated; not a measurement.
{"formula": "SrAl2O4", "space_group": "P2_1", "property": "point defect", "of": {"defect": "N on O's site", "site": ["O", "2a", 0.4369, 0.8218, 0.2639]}, "method": {"name": "r²SCAN supercell at one k-point, searched from several starting structures in PBEsol, corrected for its size, and set against HSE06's band edges", "program": "VASP 6.6.1, with our DFT code for the band edges and the permittivity, and pydefect 0.10.1 for the correction", "known_error": "Twenty-four acceptors' levels were 0.26 eV from measured ones on average, and mostly too deep; formation energies were 0.5 eV off for Schottky and Frenkel pairs, nearly all in halides, and a like calculation of neutral oxygen vacancies was 0.8 eV off."}, "notes": ["Each charge's spin was chosen in PBEsol, at a k-point that splits degenerate levels, so a higher one may be the true one. Only the nearest neighbours are listed, so longer bonds may be left out.", "The remaining notes are on the crystal's structure and ground state.", "The gap in r²SCAN is typically 20 to 30% too narrow, by our tests."], "caution": "Some of these results are doubtful; see the notes after them.", "structure": {"cell": {"a": 5.164, "b": 8.808, "c": 8.445, "beta": 93.5}, "sites": [["Sr", "2a", 0.199, 0, 0.0303], ["Sr", "2a", 0.2516, 0.9929, 0.4898], ["Al", "2a", 0.2, 0.323, 0.32], ["Al", "2a", 0.2222, 0.3247, 0.7082], ["Al", "2a", 0.2713, 0.6547, 0.2], ["Al", "2a", 0.2883, 0.662, 0.8099], ["O", "2a", 0.0623, 0.1985, 0.8287], ["O", "2a", 0.0979, 0.8276, 0.7941], ["O", "2a", 0.1016, 0.5093, 0.7322], ["O", "2a", 0.1181, 0.275, 0.5131], ["O", "2a", 0.3439, 0.5027, 0.3282], ["O", "2a", 0.3541, 0.6064, 0.0082], ["O", "2a", 0.4083, 0.1769, 0.2687], ["O", "2a", 0.4369, 0.8218, 0.2639]], "relaxed_in": "r²SCAN", "starting_structure": "a measured one from the Crystallography Open Database"}, "values": {"stable_charges": null, "transition_levels": null, "formation_energy_with_fermi_level_at_valence_band_top_eV": null, "formation_energy_with_fermi_level_in_mid_gap_eV": null}, "ground_state": {"method": "r²SCAN", "program": "our DFT code", "energy_above_hull_meV_per_atom": 0, "magnetic_order": "none"}, "notes_on_the_results": {"notes": ["Charges from +3 to −1 were calculated, in a supercell of 56 atoms whose images lie 9.6 Å apart. There, at one mean-value k-point, away from Γ, VASP relaxed 17 defect structures with PBEsol, and then, with r²SCAN, the best at each charge that the defect held. A relaxation stops, often at its first step in the second functional, once it is predicted to gain under 4 meV more in the first or 8 meV in the second, and that gain is counted. One that runs out of steps may have up to 50 meV left. The size correction (after Kumagai and Oba) uses a static permittivity of 7.1 to 10.6 by axis. Of three sites it is on the one that is lowest at a charge of −1, by 0.22 and 0.27 eV in PBEsol. Its other charges were started only there, and on another site its levels may differ. Of the eight sites that O has, only three were calculated.", "The band edges are HSE06's, by our DFT code, 6.0 eV apart. Aligned by the mean electrostatic potential, HSE06's valence-band top lies 0.81 eV below r²SCAN's, and its conduction-band bottom 0.21 eV above r²SCAN's, whose gap is 4.92 eV with the supercell's settings. Unless it is said below, a deep level stays put while those edges move, so its depth changes by that edge's shift.", "The defect's levels aren't settled, since at a charge of +1 the whole cell rearranged. Started from the same rearrangement, the perfect supercell gains nothing that matters in PBEsol, so the rearrangement is the defect's own, and reaches too far for this cell.", "The study goes on without counting those runs of the defect, so none of the numbers below is settled. As the Fermi level rises through the gap, the defect's charge goes from +3 to +2, then 0, then −1. (+3/+2) lies 0.48 eV above the valence-band top and 5.48 eV below the conduction-band bottom. (+2/0) lies 1.20 eV above the valence-band top and 4.75 eV below the conduction-band bottom. It takes more than one electron at once (negative U), and there the charge +1 lies 1.44 eV higher. (0/−1) lies 3.00 eV above the valence-band top and 2.95 eV below the conduction-band bottom. A missing state could only deepen the acceptor level.", "At a charge of −1, it has 2 Al at 1.79 Å and 2 Sr at 2.51 to 2.60 Å, where O had 2 Al at 1.77 Å and 2 Sr at 2.65 to 2.75 Å. At a charge of 0, with one unpaired electron and 81% of the atoms' spin on one N, it has 2 Al at 1.84 Å and 1 Sr at 2.62 Å, where O had 2 Al at 1.77 Å and 1 Sr at 2.65 Å. At a charge of +2, with one unpaired electron and 90% of the atoms' spin on one N and one O, it has 1 O at 1.36 Å and 2 Al at 1.94 Å, where O had 2 Al at 1.77 Å, and lies 0.7 Å off the site, and one O atom has moved 1.2 Å towards the defect's site. At a charge of +3, with two unpaired electrons and 88% of the atoms' spin on one N and one O, it has 1 O at 1.26 Å, where O had 2 Al at 1.77 Å (of which 2 Al are now 2.08 to 2.13 Å away), and lies 0.8 Å off the site, and one Al atom has moved 1.2 Å off its site.", "Formation energy, not settled: 2.28 eV with the Fermi level in mid-gap (−0.59 eV at the valence-band top and −0.68 eV at the conduction-band bottom), under the conditions of growth that favour the defect most, with chemical potentials, counted from the elements at 0 K, of −1.03 eV for N and −4.19 eV for O, in equilibrium with N₂ gas at 1000 K and 1 bar, solid Sr₃Al₄O₉ (structure by analogy) and solid AlN from the Materials Project. Where the energy is below zero, the defect would form until it had moved the Fermi level.", "At a charge of −1 the defect can capture a hole from the valence-band top, which frees 3.00 eV. Its luminescence isn't settled, since its levels aren't, so these numbers are only for information. The atoms then move, by 2.7 amu^½ Å in mass-weighted distance, and give 1.20 eV to phonons, so the emission peaks at 1.80 eV. Of that relaxation, 0.53 eV is the correction for the cell's size, mostly for the ions' polarisation beyond it. The motion and its forces are only those within the cell. By the forces that set off that motion, the phonons' mean energy is 67 meV, and so the Huang–Rhys factor is 18. That makes the band 0.67 eV wide at half its height in the cold, and 0.72 eV at 300 K. The two states' parabolas cross 0.67 eV up, which is the classical barrier to capture without light. Any error in HSE06's gap passes into these energies.", "At a charge of +3 and +1 at least one starting structure didn't settle, or rearranged the whole cell, and is left out.", "These further numbers aren't settled. Another state at a charge of +1 isn't counted, since the whole cell rearranged. If it is counted, then by r²SCAN's own states, at +3, +2, +1, 0 and −1, the uncounted state at a charge of +1 misses being stable by 0.23 eV."]}, "run_times": {"this_property": ["Our DFT code, r²SCAN single point (28 atoms, 24 k-points): 19 s on 4 vCPUs (AMD EPYC).", "Our DFT code, HSE06 single point with band energies (28 atoms, 16 k-points, bands at 1 k-point): 72 s on 16 vCPUs (AMD EPYC).", "Our DFT code, r²SCAN single point with band energies (28 atoms, 54 k-points, bands at 4 k-points): 8 s on 16 vCPUs (AMD EPYC).", "Our DFT code, r²SCAN DFPT Γ-point phonons, permittivity and Born charges with their ground state (28 atoms, 24 k-points, further k-points of its own for the field's response): 69 s on 16 vCPUs (AMD EPYC).", "pydefect, finite-size charge corrections, 20 runs: 2 to 3 s each on 4 vCPUs (AMD EPYC), summing to 56 s.", "Its runs, timed or not, include those on the perfect crystal, and any on an element, but not those behind its hull of competing phases."]}}